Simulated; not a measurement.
{"material": "amorphous AlLuO₃ on InAs", "family": "amorphous insulators on silicon, germanium and other cubic channels", "design": {"channel": "InAs", "host": "Al", "guest": "Lu", "share": 0.5, "nitrogen": 0}, "what": "one periodic stack of amorphous AlLuO₃ and InAs(001), with two interfaces", "formula": "Al33In48Lu33As40O111", "method": "A stack is periodic, with two abrupt interfaces on InAs(001), and has no native oxide, interlayer, hydrogen or fixed charge. Both of the channel's faces end in In. The insulator has just enough extra anions to take the electrons of the faces' cut bonds. The insulator was melted and quenched between the faces by the learned potential PET-MAD, with every mass set to 25 u, under restraints that keep the channel whole, its back bonds free of anions, the anions apart and the film unpolarised. Then r²SCAN relaxed it for up to about eight steps at one k-point, with the channel's inner planes held, and lined up the two sides by the potentials at their atoms. The insulator's edges are medians over 6 cells of the glass alone, which PET-MAD quenched and r²SCAN relaxed. They are from PBE0 with 1/ε∞ of exact exchange, in one snapshot of PET-MAD's zero-point and 300 K vibrations. The channel's edges are HSE06's at r²SCAN's lattice, with the valence edge raised as spin–orbit coupling raises r²SCAN's. The code is our DFT code, but for the channel's lattice and spin–orbit shift and the glass's ε∞, which are VASP's.", "check_against_measurements": {"summary": "This method failed its check, against internal photoemission from one group on 12 channels and photoemission from seven groups on silicon. Between channels, a change in the insulator's conduction edge over the channel's valence edge was 0.68 eV off (root mean square), where 0.5 was allowed and predicting no change gives 0.70. A change of insulator was 0.69 eV off for electrons, against 0.64, and 0.87 for holes, against 0.92. Without silica, both were about twice as far off as predicting no change. Against internal photoemission, the conduction edges of insulators other than silica lay 0.5 eV too low on silicon, on average, and 0.5 eV too high on germanium. Barriers for holes were 0.7 eV too high on average, and Al₂O₃'s and HfO₂'s on silicon 0.9 to 2.3 eV too high. Nine of the alloy channels weren't compared, SiGe among them. The channel's gap, which the barrier for electrons subtracts, is unchecked, as are the density, the permittivity and the bonds.", "properties": {}}, "caveats": ["The potential feels no long-range field, and it sets where the ions near the interface end up, and so the interface's dipole. Melting eight pairs again in r²SCAN moved their mean barriers by up to 0.7 eV, and the standard errors leave that out.", "A stack has a gap if r²SCAN gives it over 0.3 eV at its one k-point. The others are averaged in, and the mean is unsound if they are the majority.", "By our own rule, a cell is partly crystallised if its cations' strongest Bragg peak is over half a perfect crystal's. Glassy ones have 0.15 to 0.4 of it, and some lie between.", "The hybrid's gaps of these glasses can miss those of real films by about 2 eV either way. Silica's is 9.9 eV against a measured 8.9 (Afanas'ev and Stesmans, 2000)."], "against_photoemission": "This very pair wasn't compared. In the check's Al₂O₃ on InAs, the insulator's conduction edge over the channel's valence edge is 0.26 eV above one group's measured value, and the barrier for holes is 0.80 eV above what follows from that group's gap of the insulator. This design may miss by another amount.", "this_stack": {"electron_barrier_ev": 3.246, "hole_barrier_ev": 2.915, "r2scan_gap_at_one_k_point_ev": 1.205}, "mean_of_all_stacks": {"electron_barrier_ev": 3.358, "hole_barrier_ev": 2.803, "percent_with_a_gap": 100.0}, "partly_crystallised": false, "strongest_bragg_peak_of_the_cations": 0.134, "mean_atom_of_the_channel_faces": {"bonds_to_insulator_anions": 2.375, "bonds_to_insulator_cations": 0.25, "bonds_along_the_face": 0.0, "share_with_under_four_bonds": 0.0}, "largest_force_left_ev_angstrom": 0.046, "quench_ps": 14.1, "structure_from_learned_potential": {"lattice_angstrom": [[12.219, 0.0, 0.0], [0.0, 12.219, 0.0], [0.0, 0.0, 32.782]], "sites_fractional": [["In", 0.9936, 0.0262, 0.4686], ["In", 0.2199, 0.2559, 0.4895], ["In", 0.9905, 0.4978, 0.4469], ["In", 0.1999, 0.7238, 0.4541], ["In", 0.4942, 0.9871, 0.4553], ["In", 0.7811, 0.2981, 0.484], ["In", 0.4507, 0.4822, 0.4665], ["In", 0.7602, 0.8137, 0.4647], ["As", 0.1282, 0.3574, 0.4186], ["As", 0.3605, 0.1356, 0.4272], ["As", 0.1104, 0.8903, 0.4194], ["As", 0.3627, 0.6256, 0.4155], ["As", 0.6207, 0.3783, 0.428], ["As", 0.8611, 0.1451, 0.4229], ["As", 0.6283, 0.8809, 0.4088], ["As", 0.8542, 0.6424, 0.4197], ["In", 0.9963, 0.2459, 0.3721], ["In", 0.2555, 0.0064, 0.3743], ["In", 0.9947, 0.7502, 0.3722], ["In", 0.2423, 0.4902, 0.3712], ["In", 0.4975, 0.2473, 0.3768], ["In", 0.7601, 0.0138, 0.3704], ["In", 0.4962, 0.7449, 0.3702], ["In", 0.7394, 0.4979, 0.3746], ["As", 0.125, 0.125, 0.3261], ["As", 0.375, 0.375, 0.3261], ["As", 0.125, 0.625, 0.3261], ["As", 0.375, 0.875, 0.3261], ["As", 0.625, 0.125, 0.3261], ["As", 0.875, 0.375, 0.3261], ["As", 0.625, 0.625, 0.3261], ["As", 0.875, 0.875, 0.3261], ["In", 0.0, 0.0, 0.2795], ["In", 0.25, 0.25, 0.2795], ["In", 0.0, 0.5, 0.2795], ["In", 0.25, 0.75, 0.2795], ["In", 0.5, 0.0, 0.2795], ["In", 0.75, 0.25, 0.2795], ["In", 0.5, 0.5, 0.2795], ["In", 0.75, 0.75, 0.2795], ["As", 0.125, 0.375, 0.233], ["As", 0.375, 0.125, 0.233], ["As", 0.125, 0.875, 0.233], ["As", 0.375, 0.625, 0.233], ["As", 0.625, 0.375, 0.233], ["As", 0.875, 0.125, 0.233], ["As", 0.625, 0.875, 0.233], ["As", 0.875, 0.625, 0.233], ["In", 0.0, 0.25, 0.1864], ["In", 0.25, 0.0, 0.1864], ["In", 0.0, 0.75, 0.1864], ["In", 0.25, 0.5, 0.1864], ["In", 0.5, 0.25, 0.1864], ["In", 0.75, 0.0, 0.1864], ["In", 0.5, 0.75, 0.1864], ["In", 0.75, 0.5, 0.1864], ["As", 0.125, 0.125, 0.1398], ["As", 0.375, 0.375, 0.1398], ["As", 0.125, 0.625, 0.1398], ["As", 0.375, 0.875, 0.1398], ["As", 0.625, 0.125, 0.1398], ["As", 0.875, 0.375, 0.1398], ["As", 0.625, 0.625, 0.1398], ["As", 0.875, 0.875, 0.1398], ["In", 0.0089, 0.9912, 0.0938], ["In", 0.2541, 0.2478, 0.0956], ["In", 0.0057, 0.4966, 0.0933], ["In", 0.2518, 0.7514, 0.0915], ["In", 0.4999, 0.0005, 0.0944], ["In", 0.747, 0.2532, 0.0916], ["In", 0.5042, 0.4941, 0.0899], ["In", 0.761, 0.7395, 0.0977], ["As", 0.1462, 0.3799, 0.0486], ["As", 0.3695, 0.1203, 0.0484], ["As", 0.1166, 0.86, 0.0416], ["As", 0.3875, 0.6337, 0.0429], ["As", 0.6226, 0.3659, 0.0377], ["As", 0.8978, 0.1374, 0.0505], ["As", 0.6492, 0.8819, 0.0544], ["As", 0.8882, 0.6319, 0.05], ["In", 0.0187, 0.2624, 0.0018], ["In", 0.2162, 0.0212, 0.0056], ["In", 0.0006, 0.7311, 0.9847], ["In", 0.2422, 0.5211, 0.9986], ["In", 0.4821, 0.228, 0.9939], ["In", 0.8014, 0.9813, 0.0128], ["In", 0.5612, 0.7381, 0.0092], ["In", 0.7722, 0.503, 0.0029], ["O", 0.271, 0.5272, 0.593], ["O", 0.4458, 0.5707, 0.8637], ["O", 0.5964, 0.701, 0.8936], ["O", 0.0313, 0.5692, 0.56], ["Al", 0.5409, 0.8747, 0.5304], ["O", 0.2532, 0.2901, 0.6261], ["O", 0.6115, 0.1635, 0.8097], ["O", 0.8265, 0.9839, 0.593], ["O", 0.4364, 0.848, 0.4912], ["Lu", 0.2688, 0.1503, 0.5885], ["O", 0.4549, 0.7584, 0.561], ["O", 0.3547, 0.2559, 0.9466], ["O", 0.0837, 0.1449, 0.5009], ["Al", 0.8539, 0.9419, 0.93], ["O", 0.3816, 0.1021, 0.8222], ["Lu", 0.9946, 0.2059, 0.5578], ["Lu", 0.3109, 0.9891, 0.7223], ["O", 0.4094, 0.6081, 0.7166], ["Al", 0.218, 0.2086, 0.9318], ["Lu", 0.8597, 0.8175, 0.611], ["Al", 0.463, 0.7233, 0.6914], ["Lu", 0.4814, 0.1566, 0.7587], ["O", 0.5963, 0.7647, 0.6989], ["Al", 0.3319, 0.636, 0.8391], ["Lu", 0.1224, 0.9376, 0.6096], ["Al", 0.8628, 0.2535, 0.772], ["Lu", 0.1657, 0.4214, 0.8652], ["Lu", 0.6289, 0.5824, 0.8486], ["O", 0.3196, 0.5048, 0.9423], ["Lu", 0.2275, 0.5237, 0.5265], ["Lu", 0.2033, 0.1262, 0.8199], ["Al", 0.9458, 0.9252, 0.8461], ["Lu", 0.4874, 0.2094, 0.854], ["O", 0.2052, 0.639, 0.8674], ["O", 0.9192, 0.002, 0.889], ["O", 0.6379, 0.6175, 0.9731], ["Lu", 0.5019, 0.2445, 0.5537], ["Lu", 0.4725, 0.6094, 0.93], ["Lu", 0.459, 0.578, 0.5891], ["Lu", 0.112, 0.6448, 0.6133], ["Lu", 0.6042, 0.8867, 0.8934], ["Al", 0.8328, 0.3217, 0.6234], ["O", 0.1323, 0.4673, 0.7438], ["O", 0.4576, 0.3076, 0.798], ["Al", 0.0427, 0.9678, 0.6984], ["Al", 0.0435, 0.7341, 0.7373], ["Al", 0.2279, 0.7924, 0.6762], ["O", 0.5455, 0.5079, 0.793], ["Lu", 0.9952, 0.491, 0.7004], ["O", 0.6741, 0.7942, 0.5931], ["O", 0.2328, 0.7722, 0.6241], ["O", 0.1709, 0.9234, 0.682], ["O", 0.9354, 0.6463, 0.7268], ["O", 0.8412, 0.6269, 0.8645], ["O", 0.5128, 0.4255, 0.9332], ["O", 0.2869, 0.9896, 0.6111], ["Al", 0.6389, 0.4329, 0.5619], ["O", 0.8477, 0.1711, 0.5226], ["Lu", 0.7602, 0.0993, 0.8351], ["Lu", 0.7576, 0.6676, 0.9211], ["Al", 0.6407, 0.749, 0.6431], ["Lu", 0.4062, 0.8629, 0.612], ["O", 0.7337, 0.4223, 0.6012], ["Al", 0.6931, 0.7003, 0.5537], ["O", 0.468, 0.9767, 0.7526], ["O", 0.7461, 0.4854, 0.8057], ["Lu", 0.0104, 0.6454, 0.8656], ["O", 0.5892, 0.1304, 0.7101], ["Lu", 0.3961, 0.2641, 0.6691], ["Lu", 0.168, 0.8395, 0.8145], ["O", 0.2511, 0.9702, 0.783], ["O", 0.3123, 0.5199, 0.8064], ["O", 0.5006, 0.4038, 0.5749], ["O", 0.6266, 0.5757, 0.5577], ["O", 0.7801, 0.0736, 0.6808], ["O", 0.3401, 0.2014, 0.5332], ["O", 0.2061, 0.8747, 0.8789], ["Al", 0.7116, 0.1956, 0.6977], ["Al", 0.2316, 0.4306, 0.6341], ["Lu", 0.6757, 0.4563, 0.6685], ["O", 0.31, 0.4068, 0.489], ["Lu", 0.8627, 0.5524, 0.6079], ["O", 0.7437, 0.2721, 0.7427], ["Al", 0.9821, 0.0209, 0.7691], ["O", 0.9609, 0.3442, 0.7541], ["Lu", 0.7396, 0.0521, 0.5439], ["Al", 0.4329, 0.4373, 0.8252], ["O", 0.4177, 0.9329, 0.8902], ["Al", 0.4451, 0.4851, 0.6909], ["Lu", 0.2485, 0.5877, 0.7492], ["O", 0.3562, 0.3636, 0.8685], ["Lu", 0.8609, 0.4464, 0.8537], ["O", 0.3415, 0.7651, 0.8161], ["O", 0.4892, 0.7179, 0.6376], ["O", 0.3297, 0.7353, 0.9309], ["O", 0.0066, 0.4845, 0.8997], ["O", 0.1595, 0.3274, 0.9159], ["Lu", 0.6445, 0.3397, 0.7937], ["O", 0.6506, 0.7787, 0.5127], ["O", 0.0093, 0.8008, 0.8395], ["Al", 0.3822, 0.73, 0.5163], ["O", 0.0258, 0.4787, 0.8239], ["O", 0.8379, 0.6856, 0.5576], ["Al", 0.201, 0.7452, 0.906], ["O", 0.142, 0.1525, 0.9732], ["O", 0.239, 0.7191, 0.5178], ["O", 0.1163, 0.365, 0.5327], ["O", 0.6303, 0.1364, 0.5801], ["O", 0.7185, 0.4913, 0.8982], ["O", 0.3464, 0.1558, 0.7158], ["O", 0.1019, 0.0947, 0.5856], ["O", 0.3576, 0.8226, 0.6953], ["Al", 0.5355, 0.0581, 0.6084], ["O", 0.5937, 0.8847, 0.8275], ["O", 0.8999, 0.8768, 0.4957], ["O", 0.9043, 0.4228, 0.4975], ["O", 0.6477, 0.0618, 0.8846], ["O", 0.8125, 0.2803, 0.8238], ["O", 0.4431, 0.1716, 0.6142], ["O", 0.8732, 0.4348, 0.659], ["Al", 0.9871, 0.4988, 0.9524], ["O", 0.7308, 0.6298, 0.6452], ["O", 0.9295, 0.3738, 0.5813], ["O", 0.9081, 0.8821, 0.9756], ["O", 0.5208, 0.514, 0.6472], ["O", 0.8755, 0.1107, 0.7799], ["O", 0.135, 0.7021, 0.7771], ["O", 0.4938, 0.9648, 0.5697], ["O", 0.1474, 0.2945, 0.814], ["Lu", 0.4279, 0.923, 0.8126], ["O", 0.8944, 0.1903, 0.6167], ["O", 0.6506, 0.3292, 0.5249], ["O", 0.2314, 0.1148, 0.8881], ["O", 0.294, 0.9591, 0.9524], ["Al", 0.6665, 0.568, 0.7713], ["O", 0.9743, 0.9681, 0.6515], ["O", 0.8818, 0.6014, 0.9588], ["O", 0.0864, 0.6095, 0.4826], ["O", 0.6829, 0.6941, 0.7966], ["O", 0.1084, 0.4943, 0.6492], ["O", 0.4074, 0.5853, 0.5178], ["O", 0.0002, 0.8777, 0.7397], ["O", 0.7764, 0.0473, 0.9543], ["O", 0.0603, 0.0783, 0.7305], ["Lu", 0.9869, 0.7272, 0.5246], ["Al", 0.3949, 0.8614, 0.9394], ["O", 0.554, 0.1119, 0.961], ["O", 0.6942, 0.2625, 0.9191], ["O", 0.5759, 0.3716, 0.8562], ["O", 0.8147, 0.9246, 0.8224], ["O", 0.089, 0.5705, 0.9808], ["Al", 0.9936, 0.4373, 0.5403], ["O", 0.9553, 0.6762, 0.6377], ["O", 0.5163, 0.3659, 0.7055], ["Al", 0.2797, 0.9843, 0.899], ["O", 0.067, 0.7316, 0.9235], ["Al", 0.0711, 0.3905, 0.7831], ["O", 0.7206, 0.2855, 0.6577], ["Al", 0.6305, 0.3816, 0.9067], ["Al", 0.3751, 0.3842, 0.9221], ["Lu", 0.6444, 0.9559, 0.7009], ["O", 0.7576, 0.8399, 0.6635], ["Al", 0.8634, 0.0615, 0.637], ["O", 0.0504, 0.003, 0.8164], ["Al", 0.671, 0.1277, 0.9325], ["O", 0.7351, 0.8679, 0.7478], ["O", 0.9219, 0.3896, 0.9782], ["Lu", 0.7765, 0.7205, 0.7116], ["O", 0.1483, 0.6954, 0.7002], ["O", 0.5221, 0.8286, 0.9562], ["Al", 0.7098, 0.8399, 0.7988], ["O", 0.7015, 0.5568, 0.7219], ["O", 0.7635, 0.8403, 0.9131], ["O", 0.3189, 0.4315, 0.6774], ["O", 0.0352, 0.8098, 0.5771], ["O", 0.613, 0.9899, 0.5039], ["O", 0.5315, 0.9622, 0.6483]]}, "structure_after_r2scan": {"lattice_angstrom": [[12.219, 0.0, 0.0], [0.0, 12.219, 0.0], [0.0, 0.0, 32.782]], "sites_fractional": [["In", 0.9908, 0.0208, 0.4683], ["In", 0.2168, 0.2516, 0.4902], ["In", 0.9892, 0.495, 0.4471], ["In", 0.1989, 0.7205, 0.4541], ["In", 0.494, 0.983, 0.4554], ["In", 0.781, 0.2962, 0.4842], ["In", 0.4457, 0.4789, 0.4685], ["In", 0.7599, 0.8126, 0.4647], ["As", 0.1266, 0.3547, 0.4188], ["As", 0.3616, 0.1336, 0.4276], ["As", 0.1106, 0.8878, 0.4191], ["As", 0.3615, 0.6227, 0.416], ["As", 0.6181, 0.3776, 0.4288], ["As", 0.8584, 0.1419, 0.4231], ["As", 0.6277, 0.8782, 0.4082], ["As", 0.8533, 0.6398, 0.4199], ["In", 0.9941, 0.2436, 0.3726], ["In", 0.2551, 0.0052, 0.3748], ["In", 0.9936, 0.7489, 0.3728], ["In", 0.2403, 0.4884, 0.3718], ["In", 0.4977, 0.2468, 0.3773], ["In", 0.7589, 0.0121, 0.3706], ["In", 0.4942, 0.7426, 0.3708], ["In", 0.7375, 0.4962, 0.375], ["As", 0.125, 0.125, 0.3261], ["As", 0.375, 0.375, 0.3261], ["As", 0.125, 0.625, 0.3261], ["As", 0.375, 0.875, 0.3261], ["As", 0.625, 0.125, 0.3261], ["As", 0.875, 0.375, 0.3261], ["As", 0.625, 0.625, 0.3261], ["As", 0.875, 0.875, 0.3261], ["In", 0.0, 0.0, 0.2795], ["In", 0.25, 0.25, 0.2795], ["In", 0.0, 0.5, 0.2795], ["In", 0.25, 0.75, 0.2795], ["In", 0.5, 0.0, 0.2795], ["In", 0.75, 0.25, 0.2795], ["In", 0.5, 0.5, 0.2795], ["In", 0.75, 0.75, 0.2795], ["As", 0.125, 0.375, 0.233], ["As", 0.375, 0.125, 0.233], ["As", 0.125, 0.875, 0.233], ["As", 0.375, 0.625, 0.233], ["As", 0.625, 0.375, 0.233], ["As", 0.875, 0.125, 0.233], ["As", 0.625, 0.875, 0.233], ["As", 0.875, 0.625, 0.233], ["In", 0.0, 0.25, 0.1864], ["In", 0.25, 0.0, 0.1864], ["In", 0.0, 0.75, 0.1864], ["In", 0.25, 0.5, 0.1864], ["In", 0.5, 0.25, 0.1864], ["In", 0.75, 0.0, 0.1864], ["In", 0.5, 0.75, 0.1864], ["In", 0.75, 0.5, 0.1864], ["As", 0.125, 0.125, 0.1398], ["As", 0.375, 0.375, 0.1398], ["As", 0.125, 0.625, 0.1398], ["As", 0.375, 0.875, 0.1398], ["As", 0.625, 0.125, 0.1398], ["As", 0.875, 0.375, 0.1398], ["As", 0.625, 0.625, 0.1398], ["As", 0.875, 0.875, 0.1398], ["In", 0.0093, 0.9896, 0.0936], ["In", 0.2558, 0.2455, 0.0951], ["In", 0.0058, 0.4957, 0.093], ["In", 0.2527, 0.7503, 0.0912], ["In", 0.5011, 0.9986, 0.0934], ["In", 0.7475, 0.2516, 0.0911], ["In", 0.5045, 0.4921, 0.0895], ["In", 0.76, 0.7409, 0.0966], ["As", 0.1452, 0.3768, 0.0486], ["As", 0.369, 0.1168, 0.0474], ["As", 0.1125, 0.8536, 0.0414], ["As", 0.3873, 0.6305, 0.0426], ["As", 0.6217, 0.36, 0.0367], ["As", 0.8965, 0.1326, 0.05], ["As", 0.6478, 0.8794, 0.0517], ["As", 0.8881, 0.6302, 0.0494], ["In", 0.0221, 0.2533, 0.0023], ["In", 0.217, 0.0123, 0.0058], ["In", 0.9965, 0.7234, 0.982], ["In", 0.2405, 0.5181, 0.9986], ["In", 0.4886, 0.2134, 0.9915], ["In", 0.7976, 0.9814, 0.0097], ["In", 0.5629, 0.7291, 0.008], ["In", 0.7699, 0.4994, 0.0034], ["O", 0.2672, 0.5217, 0.5958], ["O", 0.4401, 0.5638, 0.8608], ["O", 0.5977, 0.6786, 0.8929], ["O", 0.0363, 0.5638, 0.5602], ["Al", 0.5408, 0.8692, 0.5304], ["O", 0.2543, 0.2871, 0.6293], ["O", 0.6083, 0.153, 0.8122], ["O", 0.8232, 0.9813, 0.5914], ["O", 0.4351, 0.8455, 0.4907], ["Lu", 0.267, 0.1483, 0.5903], ["O", 0.4541, 0.7563, 0.56], ["O", 0.3696, 0.2312, 0.9416], ["O", 0.0811, 0.1402, 0.4995], ["Al", 0.8508, 0.931, 0.928], ["O", 0.3786, 0.0908, 0.8242], ["Lu", 0.9942, 0.2031, 0.5571], ["Lu", 0.3098, 0.9794, 0.7213], ["O", 0.4119, 0.6042, 0.7159], ["Al", 0.2267, 0.1929, 0.9314], ["Lu", 0.858, 0.814, 0.6081], ["Al", 0.4637, 0.7181, 0.6902], ["Lu", 0.4804, 0.1402, 0.7607], ["O", 0.5969, 0.7586, 0.6969], ["Al", 0.3273, 0.6251, 0.8353], ["Lu", 0.1221, 0.9324, 0.6079], ["Al", 0.8591, 0.2358, 0.7732], ["Lu", 0.1679, 0.4131, 0.8639], ["Lu", 0.6278, 0.5618, 0.8476], ["O", 0.3142, 0.497, 0.9427], ["Lu", 0.2218, 0.5205, 0.5282], ["Lu", 0.2005, 0.1114, 0.82], ["Al", 0.9416, 0.9063, 0.8436], ["Lu", 0.4824, 0.2064, 0.8558], ["O", 0.2011, 0.6242, 0.8645], ["O", 0.9161, 0.9851, 0.8859], ["O", 0.6413, 0.6068, 0.974], ["Lu", 0.4981, 0.2396, 0.5534], ["Lu", 0.4634, 0.5975, 0.9281], ["Lu", 0.4538, 0.5735, 0.5886], ["Lu", 0.1076, 0.6381, 0.6171], ["Lu", 0.5993, 0.8602, 0.8915], ["Al", 0.8264, 0.3136, 0.6225], ["O", 0.1282, 0.4469, 0.7435], ["O", 0.4558, 0.2968, 0.7962], ["Al", 0.0378, 0.9556, 0.6961], ["Al", 0.0454, 0.7181, 0.7326], ["Al", 0.2285, 0.787, 0.6734], ["O", 0.5455, 0.4969, 0.7898], ["Lu", 0.9872, 0.4659, 0.7024], ["O", 0.6739, 0.7856, 0.5913], ["O", 0.2318, 0.7685, 0.6212], ["O", 0.1687, 0.9161, 0.6807], ["O", 0.9385, 0.6268, 0.725], ["O", 0.8367, 0.606, 0.8645], ["O", 0.4996, 0.419, 0.9311], ["O", 0.2871, 0.9865, 0.6112], ["Al", 0.6345, 0.4277, 0.5606], ["O", 0.8478, 0.1685, 0.5215], ["Lu", 0.755, 0.0797, 0.8358], ["Lu", 0.7566, 0.6512, 0.9208], ["Al", 0.6397, 0.7418, 0.6415], ["Lu", 0.4065, 0.8595, 0.6118], ["O", 0.7262, 0.4135, 0.6005], ["Al", 0.6924, 0.6924, 0.5517], ["O", 0.4633, 0.9635, 0.753], ["O", 0.7469, 0.4684, 0.8044], ["Lu", 0.0056, 0.628, 0.8628], ["O", 0.592, 0.1178, 0.7129], ["Lu", 0.3955, 0.2582, 0.6709], ["Lu", 0.1637, 0.8258, 0.8106], ["O", 0.2467, 0.9619, 0.7817], ["O", 0.3106, 0.5088, 0.8025], ["O", 0.4947, 0.401, 0.5717], ["O", 0.6228, 0.5697, 0.5555], ["O", 0.7805, 0.0646, 0.6798], ["O", 0.3355, 0.1968, 0.5339], ["O", 0.1996, 0.8621, 0.8764], ["Al", 0.7111, 0.1847, 0.6977], ["Al", 0.2282, 0.4264, 0.6373], ["Lu", 0.6687, 0.4453, 0.6679], ["O", 0.3034, 0.404, 0.4891], ["Lu", 0.8566, 0.5458, 0.6086], ["O", 0.7438, 0.2609, 0.7426], ["Al", 0.9733, 0.0048, 0.7669], ["O", 0.9582, 0.3251, 0.7552], ["Lu", 0.7365, 0.0526, 0.5434], ["Al", 0.4321, 0.4287, 0.8225], ["O", 0.4122, 0.9164, 0.8897], ["Al", 0.4437, 0.4805, 0.6908], ["Lu", 0.2474, 0.5655, 0.7433], ["O", 0.3545, 0.3564, 0.8657], ["Lu", 0.858, 0.4261, 0.8534], ["O", 0.3359, 0.7566, 0.815], ["O", 0.4882, 0.7111, 0.6361], ["O", 0.3197, 0.7225, 0.9296], ["O", 0.0127, 0.4671, 0.8998], ["O", 0.1952, 0.3252, 0.9177], ["Lu", 0.6405, 0.3273, 0.7918], ["O", 0.6491, 0.7728, 0.5112], ["O", 0.0055, 0.7819, 0.8357], ["Al", 0.3769, 0.7299, 0.5164], ["O", 0.0233, 0.4643, 0.8233], ["O", 0.8372, 0.677, 0.5554], ["Al", 0.1944, 0.7318, 0.903], ["O", 0.1464, 0.1462, 0.9729], ["O", 0.2335, 0.7222, 0.5175], ["O", 0.1122, 0.3574, 0.5335], ["O", 0.6287, 0.1355, 0.5802], ["O", 0.7212, 0.4622, 0.9], ["O", 0.3479, 0.1459, 0.716], ["O", 0.1016, 0.0919, 0.5849], ["O", 0.3582, 0.8176, 0.6921], ["Al", 0.5357, 0.0549, 0.6084], ["O", 0.5892, 0.8671, 0.8254], ["O", 0.9036, 0.8704, 0.4939], ["O", 0.9044, 0.4217, 0.4975], ["O", 0.6488, 0.0288, 0.8863], ["O", 0.811, 0.2625, 0.8251], ["O", 0.4424, 0.1678, 0.6152], ["O", 0.8659, 0.4249, 0.6586], ["Al", 0.9887, 0.4878, 0.9522], ["O", 0.7237, 0.6191, 0.6443], ["O", 0.9232, 0.37, 0.5808], ["O", 0.9064, 0.8764, 0.9744], ["O", 0.5124, 0.5038, 0.6454], ["O", 0.8667, 0.0928, 0.7801], ["O", 0.1415, 0.6894, 0.7711], ["O", 0.4952, 0.9623, 0.5692], ["O", 0.1448, 0.2801, 0.8154], ["Lu", 0.4235, 0.9109, 0.8129], ["O", 0.8934, 0.1851, 0.6157], ["O", 0.6478, 0.3234, 0.5237], ["O", 0.2244, 0.1002, 0.8881], ["O", 0.2896, 0.9467, 0.9518], ["Al", 0.6693, 0.5554, 0.7702], ["O", 0.9728, 0.9599, 0.6485], ["O", 0.8813, 0.5871, 0.9584], ["O", 0.089, 0.6032, 0.4818], ["O", 0.6835, 0.6779, 0.7972], ["O", 0.1005, 0.4828, 0.6509], ["O", 0.397, 0.5836, 0.5184], ["O", 0.9979, 0.86, 0.7359], ["O", 0.784, 0.0466, 0.9508], ["O", 0.0455, 0.0663, 0.728], ["Lu", 0.9893, 0.7209, 0.5244], ["Al", 0.388, 0.8463, 0.9386], ["O", 0.571, 0.0805, 0.9727], ["O", 0.6267, 0.2306, 0.9114], ["O", 0.5693, 0.3751, 0.8534], ["O", 0.809, 0.9056, 0.8216], ["O", 0.0866, 0.5648, 0.9808], ["Al", 0.9915, 0.4338, 0.5412], ["O", 0.9467, 0.6734, 0.637], ["O", 0.5171, 0.3613, 0.7042], ["Al", 0.274, 0.9691, 0.898], ["O", 0.0599, 0.7184, 0.9203], ["Al", 0.0687, 0.3736, 0.7835], ["O", 0.716, 0.2745, 0.6574], ["Al", 0.6144, 0.3697, 0.9053], ["Al", 0.3564, 0.3704, 0.9212], ["Lu", 0.6476, 0.9439, 0.7], ["O", 0.7582, 0.8316, 0.6613], ["Al", 0.8629, 0.0556, 0.6357], ["O", 0.0441, 0.9845, 0.8135], ["Al", 0.6587, 0.1017, 0.9324], ["O", 0.7374, 0.8504, 0.7463], ["O", 0.9265, 0.3758, 0.977], ["Lu", 0.7818, 0.7068, 0.7077], ["O", 0.147, 0.6848, 0.6934], ["O", 0.5148, 0.8048, 0.9533], ["Al", 0.7065, 0.8223, 0.797], ["O", 0.7041, 0.5471, 0.7207], ["O", 0.7599, 0.8251, 0.9145], ["O", 0.3112, 0.4322, 0.6825], ["O", 0.0315, 0.8064, 0.5763], ["O", 0.614, 0.9842, 0.5031], ["O", 0.5337, 0.9569, 0.6476]]}, "definitions": "The barrier for holes is the channel's valence edge less the insulator's, and that for electrons is the insulator's conduction edge less the channel's. By our own rule, the glass's valence edge passes over one filled level for every 20 anions, which in oxides usually puts it 0.2 to 0.7 eV under the highest, and with nitrogen can put it further. Its conduction edge passes over up to as many empty levels that are spread over fewer than ten atoms.", "run_times": ["r²SCAN and HSE06 on the channel's crystal in our DFT code (8 atoms): 52 s on 16 vCPUs (AMD EPYC).", "melt, quench and vibrations of the glass with PET-MAD, 6 runs (110 atoms): 2,992 to 3,443 s each on 4 vCPUs (AMD EPYC).", "r²SCAN relaxation of the glass in our DFT code, 6 runs (110 atoms): 153 to 963 s each on 16 vCPUs (AMD EPYC, Intel Xeon).", "levels of the glass in our DFT code, once with HSE06 and twice with dielectric-dependent PBE0, 6 runs (110 atoms): 305 to 1,086 s each on 16 vCPUs (AMD EPYC, Intel Xeon).", "melt and quench of the insulator on the channel with PET-MAD, 10 runs (265 atoms): 552 to 3,161 s each on 16 vCPUs (AMD EPYC, Intel Xeon).", "r²SCAN relaxation of the stack in our DFT code, 10 runs (265 atoms): 304 to 1,078 s each on 16 vCPUs (AMD EPYC, Intel Xeon)."]}